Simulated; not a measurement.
{"material": "amorphous SiO₂/largely crystalline HfO₂ with an oxide layer of 75% P and 25% Zr", "family": "dipole layers between amorphous silica and largely crystalline hafnia", "design": {"dopant": "Zr", "codopant": "P", "share": 75}, "added_cations_1e14_per_cm2": {"P": 5.44, "Zr": 1.81}, "method": "Learned potentials made this structure. NEP89 quenched the two films, and PET-MAD relaxed them, and then, with every mass set to 25 u, melted the middle of the stack at 5000 K, held it at 3200 K for 4.5 ps, cooled it to 1400 K in 9 ps and then to 100 K, and relaxed it. r²SCAN at 500 eV (PAW, Γ point, dipole correction) then relaxed it for up to 12 steps, towards 0.12 eV/Å. Atoms tagged 0 stayed where the potentials put them, and those tagged 2 moved as one body. The undoped stacks' and crystalline oxides' values were calculated beforehand in the DFT code, with the same PAW files. A threshold shift is the vacuum step of a blank, which is the same stack with a layer of HfO₂, less this stack's. In trials with P alone, no chain of bonds joined the silica to the hafnia in 3 of 16 cells. The shift of such a cell is that of two separate faces with the oxide between them, and not of a bonded gate stack.", "check_against_measurements": "This method missed its check: for six elements, differences between mean shifts were 0.32 V off, where 0.25 was allowed and predicting no change gives 0.44. That supports a large change's direction, and not its size. The other quantities are unchecked. No measured shift was compared for P. No measured shift was compared for Zr.", "limits": "There is no silicon channel, gate metal or fixed charge, and the layer was put at the interface by hand. The potentials have no explicit long-range electrostatics. PET-MAD's energies favour large dipoles more than r²SCAN's do, so it probably exaggerates differences between layers. The slab's free faces can set its gap. The melt's height is fixed by an assumed volume for each oxide, which the added thickness mostly repeats.", "note": "This is one small glass. Its step scatters from glass to glass by 0.6 to 1.2 V, depending on the layer, so only the mean of many is a prediction. A state's shares are as the DFT code divides it among the atoms, and another division would give other shares.", "zero_of_the_shifts": "The blank only adds HfO₂ to HfO₂, which should shift nothing, yet its vacuum step lies 0.26 ± 0.05 V from that of the stack with no layer, for an unknown cause. So the zero of these shifts is unsure by about that much, and those from the blank were mostly more negative than the measured ones.", "threshold_shift_of_all_cells_V": {"mean": -0.471, "standard_error": 0.108, "cells": 128, "mean_from_the_stack_with_no_layer": -0.206}, "r2SCAN": {"vacuum_step_hafnia_less_silica_eV": -0.72, "slab_gap_eV": 4.022, "highest_filled_state_shares": {"O": 0.93, "Si": 0.0, "Hf": 0.06, "P": 0.0, "Zr": 0.0}, "lowest_empty_state_shares": {"O": 0.34, "Si": 0.0, "Hf": 0.18, "P": 0.01, "Zr": 0.47}, "threshold_shift_V": -0.663, "largest_force_left_eV_per_angstrom": 0.102, "dopants": {"P": {"effective_coordination_number": 3.93, "oxygen_bond_angstrom": 1.536, "share_of_its_oxygens_on_Si": 0.08, "share_of_its_oxygens_on_Hf": 0.67}, "Zr": {"effective_coordination_number": 6.2, "oxygen_bond_angstrom": 2.132, "share_of_its_oxygens_on_Si": 0.0, "share_of_its_oxygens_on_Hf": 0.58}}, "Si_O_Si_bridges": 47, "oxygens_on_one_Si": 2, "O_O_bonds": 0}, "structure_from_the_learned_potentials": {"cell_angstrom": [10.5, 10.5, 30.0], "elements": "O O O O O O O O Si O Si O O O Si O Si O O Si O Si O O Si Si Si O O O Si O O O Si O Si O O O Si O O O O O O O O Si Si Si Si O Si O O O O Si O O Si O Si O Si O O O Si Si Hf O O Hf Hf O O O O Hf O O O O O Hf O Hf O O O O Hf O O Hf O Hf O Hf O O O O O O Hf O O O O Hf Hf Hf O Hf O O Hf O O O Hf O Hf O O O Hf Hf O O Hf O Hf O O O Hf O Hf O O O O P O O P Zr O O O O O O O O Zr O P P O P O O P O O", "tags": "001010101101101100101000000111100101010101101000101000101111001110101011212122221212212111121121211212122211222212112122112122122122112111121211111111111111111111111111111", "positions_angstrom": [[5.346, 7.885, 5.47], [6.791, 5.822, 5.87], [7.302, 10.279, 10.695], [0.037, 2.566, 6.686], [6.263, 6.116, 11.968], [3.437, 4.273, 8.105], [8.572, 4.813, 12.052], [1.665, 0.792, 5.718], [3.7, 8.797, 11.38], [6.984, 2.103, 9.85], [1.586, 2.216, 6.48], [7.237, 5.008, 9.804], [0.448, 9.104, 10.531], [2.336, 8.826, 7.216], [7.828, 0.776, 9.485], [1.925, 3.308, 10.105], [7.77, 0.373, 6.318], [4.191, 5.452, 5.846], [6.012, 3.655, 11.613], [1.474, 7.513, 7.692], [5.231, 1.274, 11.71], [8.383, 5.905, 6.14], [7.542, 0.557, 7.914], [5.347, 9.317, 7.666], [9.937, 8.491, 5.93], [5.214, 8.133, 8.781], [2.143, 9.734, 5.855], [0.509, 3.819, 12.087], [5.09, 8.383, 12.101], [3.996, 8.666, 9.765], [10.361, 0.075, 10.878], [5.153, 6.782, 7.865], [8.458, 3.424, 8.005], [2.841, 2.323, 12.466], [2.932, 2.97, 8.92], [3.27, 10.211, 12.08], [5.375, 6.476, 6.268], [7.772, 8.182, 12.048], [8.534, 5.994, 7.765], [2.445, 7.81, 11.658], [9.028, 3.075, 6.507], [9.685, 3.812, 17.765], [9.855, 4.733, 9.791], [8.937, 9.77, 6.019], [0.2, 6.483, 11.489], [9.098, 7.178, 5.393], [3.725, 9.862, 5.414], [1.899, 6.135, 6.913], [9.448, 0.709, 9.678], [8.52, 4.809, 8.875], [6.373, 7.625, 11.46], [2.922, 4.879, 6.674], [5.168, 9.394, 6.038], [10.449, 7.977, 7.384], [7.943, 9.783, 12.112], [0.84, 8.941, 5.151], [6.397, 7.814, 9.842], [0.915, 1.208, 11.268], [9.444, 10.336, 12.192], [1.534, 2.672, 11.54], [6.382, 10.398, 5.604], [2.355, 1.893, 7.866], [1.114, 7.621, 10.748], [4.344, 2.509, 9.636], [5.611, 2.416, 10.641], [8.192, 1.866, 5.81], [3.922, 1.099, 12.622], [2.261, 3.598, 5.882], [1.555, 7.148, 9.262], [8.988, 4.465, 5.655], [10.066, 4.971, 11.39], [7.066, 4.851, 11.408], [3.868, 2.474, 24.424], [1.181, 8.691, 16.555], [2.579, 4.227, 24.794], [9.775, 7.547, 16.305], [1.203, 4.226, 23.324], [0.08, 9.476, 23.028], [7.86, 5.969, 22.834], [7.855, 9.471, 22.833], [7.054, 2.767, 18.757], [3.865, 9.474, 24.425], [9.3, 1.095, 17.771], [5.334, 5.975, 23.026], [5.019, 7.724, 24.845], [6.541, 4.208, 21.007], [2.607, 9.474, 22.842], [8.063, 2.32, 16.868], [9.844, 5.948, 19.5], [0.031, 4.046, 19.745], [8.54, 0.872, 15.37], [7.825, 7.723, 24.786], [6.974, 0.73, 21.188], [6.972, 5.99, 18.944], [1.202, 7.727, 23.326], [6.644, 7.628, 21.236], [2.574, 0.724, 24.796], [2.893, 9.588, 20.824], [1.442, 7.744, 21.235], [3.87, 5.974, 24.422], [9.65, 2.164, 20.175], [6.454, 4.226, 23.319], [3.957, 0.72, 20.634], [10.265, 7.727, 24.849], [5.021, 4.225, 24.847], [2.577, 7.727, 24.798], [1.912, 4.521, 18.125], [1.452, 4.274, 21.131], [9.113, 9.474, 24.417], [2.61, 5.978, 22.841], [0.083, 2.476, 23.028], [5.329, 9.476, 23.029], [3.983, 4.25, 20.799], [9.115, 2.475, 24.418], [5.518, 9.251, 17.401], [0.078, 0.716, 19.189], [5.016, 0.725, 24.849], [2.924, 2.446, 20.673], [7.823, 0.727, 24.782], [10.264, 0.725, 24.846], [0.005, 7.848, 19.746], [9.525, 9.826, 20.094], [7.826, 4.228, 24.795], [6.541, 9.506, 18.975], [6.446, 0.726, 23.317], [7.857, 2.483, 22.834], [7.627, 9.324, 20.685], [0.086, 5.977, 23.033], [10.268, 4.224, 24.848], [1.428, 0.663, 21.164], [1.2, 0.726, 23.324], [9.115, 5.973, 24.42], [3.999, 2.766, 18.695], [9.062, 7.707, 21.081], [6.449, 7.726, 23.316], [3.954, 7.887, 20.749], [3.021, 6.186, 20.765], [9.016, 8.898, 14.972], [4.666, 0.485, 16.579], [2.608, 2.472, 22.842], [8.045, 6.023, 20.734], [5.331, 2.476, 23.028], [7.78, 2.535, 20.707], [9.01, 4.251, 21.057], [3.816, 2.692, 15.824], [8.979, 3.603, 15.531], [5.759, 7.283, 17.144], [10.194, 4.136, 16.309], [6.852, 9.592, 15.931], [1.85, 0.533, 17.25], [7.967, 10.041, 14.996], [2.453, 2.63, 17.316], [3.459, 9.045, 17.693], [6.28, 2.157, 15.72], [1.879, 6.75, 18.996], [7.306, 10.194, 13.565], [10.483, 5.621, 16.077], [8.016, 6.443, 16.613], [1.457, 2.341, 19.17], [1.474, 9.446, 19.02], [5.418, 4.146, 19.169], [4.518, 1.038, 14.152], [4.876, 1.61, 15.579], [2.03, 9.509, 17.493], [6.102, 4.768, 17.108], [6.737, 6.13, 17.383], [0.938, 3.278, 16.039], [9.544, 8.224, 18.017], [2.668, 5.885, 17.93], [3.997, 5.739, 18.785], [2.821, 6.334, 16.556]]}, "structure_after_r2SCAN": {"cell_angstrom": [10.5, 10.5, 30.0], "elements": "O O O O O O O O Si O Si O O O Si O Si O O Si O Si O O Si Si Si O O O Si O O O Si O Si O O O Si O O O O O O O O Si Si Si Si O Si O O O O Si O O Si O Si O Si O O O Si Si Hf O O Hf Hf O O O O Hf O O O O O Hf O Hf O O O O Hf O O Hf O Hf O Hf O O O O O O Hf O O O O Hf Hf Hf O Hf O O Hf O O O Hf O Hf O O O Hf Hf O O Hf O Hf O O O Hf O Hf O O O O P O O P Zr O O O O O O O O Zr O P P O P O O P O O", "tags": "001010101101101100101000000111100101010101101000101000101111001110101011212122221212212111121121211212122211222212112122112122122122112111121211111111111111111111111111111", "positions_angstrom": [[5.346, 7.885, 5.47], [6.791, 5.822, 5.87], [7.188, 10.244, 10.601], [0.037, 2.566, 6.686], [6.204, 6.113, 11.958], [3.437, 4.273, 8.105], [8.53, 4.851, 12.047], [1.665, 0.792, 5.718], [3.625, 8.801, 11.319], [6.92, 2.105, 9.861], [1.586, 2.216, 6.48], [7.227, 4.994, 9.798], [0.373, 9.179, 10.601], [2.336, 8.826, 7.216], [7.766, 0.789, 9.48], [1.827, 3.285, 10.024], [7.77, 0.373, 6.318], [4.191, 5.452, 5.846], [5.986, 3.662, 11.623], [1.474, 7.513, 7.692], [5.149, 1.31, 11.771], [8.383, 5.905, 6.14], [7.542, 0.557, 7.914], [5.347, 9.317, 7.666], [9.937, 8.491, 5.93], [5.214, 8.133, 8.781], [2.143, 9.734, 5.855], [0.494, 3.933, 12.065], [4.986, 8.379, 12.079], [3.958, 8.642, 9.717], [10.233, 0.126, 10.963], [5.153, 6.782, 7.865], [8.458, 3.424, 8.005], [2.77, 2.402, 12.344], [2.932, 2.97, 8.92], [3.158, 10.25, 11.895], [5.375, 6.476, 6.268], [7.655, 8.227, 12.098], [8.534, 5.994, 7.765], [2.379, 7.821, 11.634], [9.028, 3.075, 6.507], [8.831, 4.055, 17.54], [9.844, 4.772, 9.793], [8.937, 9.77, 6.019], [0.086, 6.576, 11.481], [9.098, 7.178, 5.393], [3.725, 9.862, 5.414], [1.899, 6.135, 6.913], [9.372, 0.75, 9.724], [8.52, 4.809, 8.875], [6.288, 7.626, 11.481], [2.922, 4.879, 6.674], [5.168, 9.394, 6.038], [10.449, 7.977, 7.384], [7.744, 9.836, 12.076], [0.84, 8.941, 5.151], [6.364, 7.795, 9.861], [0.74, 1.289, 11.38], [9.244, 10.384, 12.228], [1.432, 2.738, 11.492], [6.382, 10.398, 5.604], [2.355, 1.893, 7.866], [1.031, 7.687, 10.751], [4.304, 2.505, 9.669], [5.565, 2.418, 10.682], [8.192, 1.866, 5.81], [3.751, 1.118, 12.534], [2.261, 3.598, 5.882], [1.49, 7.2, 9.272], [8.988, 4.465, 5.655], [10.015, 5.048, 11.388], [7.028, 4.861, 11.403], [2.923, 2.721, 24.229], [0.352, 8.885, 16.405], [1.634, 4.474, 24.599], [8.994, 7.726, 16.161], [0.257, 4.473, 23.129], [-0.865, 9.723, 22.832], [6.915, 6.216, 22.638], [6.909, 9.718, 22.638], [6.19, 3.022, 18.59], [2.92, 9.721, 24.23], [8.432, 1.345, 17.652], [4.388, 6.222, 22.831], [4.074, 7.971, 24.65], [5.632, 4.448, 20.818], [1.661, 9.721, 22.646], [7.239, 2.579, 16.735], [8.943, 6.184, 19.316], [-0.877, 4.288, 19.544], [7.669, 1.076, 15.291], [6.879, 7.97, 24.59], [6.062, 0.973, 20.989], [6.09, 6.23, 18.746], [0.256, 7.974, 23.131], [5.73, 7.881, 21.034], [1.628, 0.971, 24.6], [1.988, 9.827, 20.641], [0.536, 7.984, 21.042], [2.925, 6.221, 24.227], [8.772, 2.408, 20.021], [5.508, 4.472, 23.124], [3.028, 0.976, 20.445], [9.32, 7.974, 24.654], [4.076, 4.472, 24.651], [1.631, 7.974, 24.602], [1.061, 4.75, 17.889], [0.54, 4.518, 20.922], [8.168, 9.721, 24.222], [1.665, 6.225, 22.645], [-0.862, 2.723, 22.833], [4.384, 9.723, 22.834], [3.081, 4.489, 20.613], [8.17, 2.722, 24.222], [4.69, 9.431, 17.19], [-0.789, 0.947, 19.062], [4.071, 0.972, 24.653], [2.018, 2.709, 20.482], [6.878, 0.974, 24.587], [9.318, 0.972, 24.651], [-0.899, 8.079, 19.568], [8.633, 10.05, 19.917], [6.881, 4.474, 24.6], [5.728, 9.701, 18.733], [5.501, 0.973, 23.121], [6.912, 2.73, 22.638], [6.734, 9.57, 20.501], [-0.86, 6.224, 22.838], [9.322, 4.47, 24.653], [0.5, 0.904, 20.965], [0.255, 0.973, 23.129], [8.169, 6.22, 24.224], [3.131, 3.03, 18.483], [8.152, 7.944, 20.901], [5.504, 7.973, 23.121], [3.039, 8.126, 20.564], [2.111, 6.424, 20.572], [8.267, 9.116, 14.916], [3.943, 0.766, 16.599], [1.663, 2.719, 22.647], [7.134, 6.269, 20.549], [4.385, 2.723, 22.833], [6.893, 2.776, 20.528], [8.108, 4.498, 20.864], [2.952, 2.766, 15.554], [8.148, 3.795, 15.3], [4.926, 7.475, 16.89], [9.356, 4.332, 16.072], [5.959, 9.754, 15.608], [1.047, 0.739, 17.036], [7.195, 10.229, 14.858], [1.604, 2.834, 17.106], [2.63, 9.261, 17.526], [5.463, 2.472, 15.632], [0.982, 6.972, 18.787], [6.843, 10.358, 13.326], [9.674, 5.801, 15.822], [7.207, 6.624, 16.439], [0.581, 2.581, 18.952], [0.616, 9.68, 18.839], [4.547, 4.395, 18.975], [4.028, 1.004, 14.135], [4.128, 1.789, 15.496], [1.2, 9.728, 17.322], [5.265, 4.976, 16.918], [5.905, 6.336, 17.176], [0.089, 3.448, 15.834], [8.669, 8.443, 17.834], [1.8, 6.121, 17.726], [3.119, 5.984, 18.592], [1.969, 6.591, 16.359]]}, "run_times": ["melt and quench of 2 cells with the learned potential PET-MAD, 64 runs (171 atoms): 2,041 to 5,690 s each on 4 vCPUs (AMD EPYC, Intel Xeon).", "r²SCAN relaxation, 128 runs (171 atoms): 149 to 889 s each on 16 vCPUs (AMD EPYC, Intel Xeon).", "HSE06 single point, 4 runs (171 atoms): 454 to 640 s each on 16 vCPUs (AMD EPYC, Intel Xeon)."]}